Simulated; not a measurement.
{"formula": "La2MgTiO6", "space_group": "P2_1/c", "property": "each d shell's own U and V, and the gap and moments with them", "method": {"name": "linear response for U and V in r²SCAN, starting from the crystal as relaxed in r²SCAN", "program": "dft", "settings": {"element": "Ti"}, "run_in": "r²SCAN+U+V", "as_run": ["The DFT code calculated U and V by linear response in r²SCAN, without spin and with no atom moved, and repeated that until they were self-consistent."], "by_quantity": ["band gap: r²SCAN with its own U and V"], "in_general": "U, the repulsion within a d shell, and V, that with the ligands' p shells, come from their occupations' response to shifted levels, self-consistently in r²SCAN, on the ground state's structure and magnetic order. A U belongs to its functional and orbitals, here the 2+ ions'. Gaps missed measured ones by 0.4 eV on average in chlorides, bromides and chalcogenides, and 1 in oxides. MnF₂'s is over 3 eV too narrow. The DFT code calculates the states, their responses and each U and V. Our own scripts take means, gaps and orbitals' shares from its outputs, and the middle of any V that it gives only as a range.", "caveats": ["U and V are calculated, but the orbitals on which they act were chosen here partly for giving gaps nearer to some measured ones, perhaps including this crystal's."]}, "notes": ["The DFT code calculated U and V by linear response in r²SCAN, without spin and with no atom moved, and repeated that until they were self-consistent."], "values": {"mean_U_by_linear_response_in_r²SCAN_in_eV": 5.72, "mean_V_to_the_ligands_by_linear_response_in_r²SCAN_in_eV": 0.91, "band_gap_by_r²SCAN+U+V_in_eV": 4.66, "band_gap_by_r²SCAN+U_with_its_own_U_and_no_V_in_eV": 4.39, "largest_moment_of_an_atom_by_r²SCAN+U+V_in_μB": 0}, "structure": {"cell": {"a": 5.558, "b": 5.588, "c": 9.624, "beta": 125.19}, "sites": [["La", "4e", 0.2562, 0.0323, 0.7495], ["Mg", "2a", 0, 0, 0], ["Ti", "2d", 0.5, 0, 0.5], ["O", "4e", 0.1795, 0.0172, 0.257], ["O", "4e", 0.2632, 0.7084, 0.0403], ["O", "4e", 0.3342, 0.221, 0.042]], "relaxed_in": "r²SCAN", "starting_structure": "a measured one from the Crystallography Open Database"}, "notes_on_the_results": {"notes": ["U: Ti 5.72 eV. V: Ti–O 0.91 eV at 1.96 Å.", "Raising the d levels of one Ti atom drives electrons out of its shell at 0.298 per eV with the potential held, and at 0.116 once the other electrons have responded. U is roughly the difference of those two rates' reciprocals.", "Occupations of the natural d orbitals, out of 1: Ti, 1.87 electrons, 0.28 × 2, 0.12 × 3 of each spin.", "Band gap: U and V give 4.66 eV, the same U alone gives 4.39 eV, and plain r²SCAN gives 3.68 eV.", "Within 0.3 eV of the k-mesh's band edges, the valence band is 93% O p, and the conduction band 52% Ti d, 5% O p and 42% other orbitals. Here d is counted on the 2+ ions' orbitals, and the other orbitals are all the rest, such as s bands and the other cations' empty shells."]}, "run_times": {"this_calculation": ["r²SCAN+U+V self-consistent Hubbard parameters by DFPT with ground states and bands (20 atoms, 2×2×2 k-mesh, 8-point q-mesh): 6.7 min on 16 vCPUs (AMD EPYC)."]}}